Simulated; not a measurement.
{"formula": "TeSe", "space_group": "Cmcm", "property": "Bader charges", "method": {"name": "r²SCAN+rVV10, with Bader's analysis of the density", "program": "our DFT code", "known_error": "In our tests on over 100 crystals, our DFT code's and VASP's mean charges of an element differed by 0.01 e in the median, and by about 0.3 e at most, in perchlorates, where our DFT code's match a calculation with all the electrons."}, "notes": ["A Bader charge is not an oxidation state: in a salt it's usually smaller, and in an alloy it also counts how the atoms share the space.", "Our own script averages the atoms' charges, and gives any maximum of the density on a bond between two like atoms of a non-metal or metalloid to those atoms.", "Electrons between the atoms, as in an electride, count as an atom's unless the density has a maximum there.", "The values leave out spin–orbit coupling."], "caution": "The crystal's structure or ground state is in some doubt; see the notes after the results.", "structure": {"cell": {"a": 5.816, "b": 8.295, "c": 4.446}, "sites": [["Te", "4c", 0, 0.1275, 0.25], ["Se", "4c", 0, 0.6289, 0.25]], "relaxed_in": "r²SCAN+rVV10", "starting_structure": "a calculated one from the Alexandria database"}, "values": {"mean_charges_e": {"Te": 0.3, "Se": -0.3}, "mean_basin_volumes_Å3": {"Te": 28.0, "Se": 25.6}}, "ground_state": {"method": "r²SCAN+rVV10", "program": "our DFT code", "energy_above_hull_meV_per_atom": 125, "magnetic_order": "none"}, "notes_on_the_results": {"notes": ["The remaining notes are on the crystal's structure and ground state.", "Another structure of this formula, one from the Materials Project in space group P1, whose strongest bonds, judged by their lengths, form chains, lies 123 meV per atom below the crystal."]}, "run_times": {"this_property": ["Our DFT code, r²SCAN+rVV10 single point with Bader charges (4 atoms, 1,920 k-points): 15 s on 16 vCPUs (Intel Xeon)."]}}